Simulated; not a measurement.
{"formula": "BaB4S7", "space_group": "Pmn2_1", "property": "electronic permittivity and Born charges", "method": {"name": "HSE06 perturbation theory, with the ions held, on the structure from r²SCAN", "program": "dft", "known_error": "In our tests of HSE06 on 19 crystals without moments, the electronic permittivity was typically 2% from the measured one, and at worst 35% too low."}, "notes": ["The indices and the reflectance, at normal incidence, hold well below the gap and above the vibrations, and the polarisability is by Clausius and Mossotti's relation. A single permittivity is a mean over directions, and the single index and the reflectance follow from the mean electronic permittivity. The principal indices are listed lowest first, and the birefringence is their spread.", "Tensors have x along a and y in the plane of a and b, and a Born tensor is that of the atom at its site's listed position, with a row for each direction of the field. An element's sites are numbered in the structure's order.", "The structure's stability wasn't tested in HSE06.", "The remaining notes are on the crystal's structure and ground state.", "The gap in r²SCAN is typically 20 to 30% too narrow, by our tests."], "caution": "Some of these results are doubtful; see the notes after them.", "values": {"electronic_permittivity": 5.67, "refractive_index": 2.38, "principal_refractive_indices": [2.37, 2.373, 2.402], "birefringence": 0.032, "reflectance_below_the_gap": 0.167, "electronic_polarisability_Å3_per_formula_unit": 29.2, "electronic_permittivity_tensor": [[5.63, 0, 0], [0, 5.62, 0], [0, 0, 5.77]], "born_charges_e": [{"site": "Ba", "mean": 2.98, "tensor": [[3.09, 0, 0], [0, 2.93, -0.01], [0, -0.04, 2.92]]}, {"site": "B1", "mean": 1.71, "tensor": [[1.72, -0.26, -0.34], [0.14, 1.84, -0.19], [0.14, 0.06, 1.58]]}, {"site": "B2", "mean": 1.71, "tensor": [[1.78, -0.03, -0.31], [-0.43, 1.54, 0.25], [0.12, -0.01, 1.82]]}, {"site": "S1", "mean": -1.54, "tensor": [[-2.09, 0, 0], [0, -1.26, -0.05], [0, -0.19, -1.25]]}, {"site": "S2", "mean": -1.45, "tensor": [[-1.47, -0.32, 0.41], [-0.23, -1.38, 0.36], [0.34, 0.23, -1.51]]}, {"site": "S3", "mean": -1.51, "tensor": [[-1.45, 0.28, 0.13], [0.4, -1.73, 0.08], [0.04, 0.11, -1.34]]}, {"site": "S4", "mean": -1.19, "tensor": [[-1.08, -0.13, -0.25], [-0.12, -1.11, 0.27], [-0.32, 0.17, -1.39]]}]}, "structure": {"cell": {"a": 13.388, "b": 5.581, "c": 5.38}, "sites": [["Ba", "2a", 0, 0.1987, 0], ["B", "4b", 0.1243, 0.6715, 0.4076], ["B", "4b", 0.248, 0.1761, 0.4302], ["S", "2a", 0, 0.8093, 0.5247], ["S", "4b", 0.1284, 0.7126, 0.0527], ["S", "4b", 0.1283, 0.3415, 0.5037], ["S", "4b", 0.2371, 0.8459, 0.5536]], "relaxed_in": "r²SCAN", "starting_structure": "a calculated one from the Alexandria database"}, "ground_state": {"method": "r²SCAN", "program": "dft", "energy_above_hull_meV_per_atom": 15, "magnetic_order": "none"}, "notes_on_the_results": {"notes": ["Those differ slightly, which adds to the error of any difference between the runs, and can by itself fail a check.", "The field's k-mesh was a little too coarse. So HSE06's response is corrected by two thirds of the change that r²SCAN shows from that mesh to a converged one, since HSE06's electronic permittivity changed by about that share in our tests. Uncorrected, the mean electronic permittivity is 5.51."]}, "run_times": {"this_property": ["HSE06 single point (24 atoms, 8 k-points): 18 s on 16 vCPUs (AMD EPYC).", "HSE06 DFPT permittivity and Born charges with their ground state (24 atoms, 8 k-points): 8.6 min on 16 vCPUs (AMD EPYC).", "r²SCAN DFPT permittivity and Born charges with their ground state (24 atoms, 8 k-points): 39 s on 16 vCPUs (AMD EPYC).", "r²SCAN DFPT permittivity and Born charges with their ground state (24 atoms, 24 k-points, further k-points of its own for the field's response): 25 s on 16 vCPUs (AMD EPYC).", "Together these used 2.7 vCPU-hours."]}}